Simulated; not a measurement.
{"formula": "CsMo3Br3Cl4", "space_group": "P-31c", "property": "large polarons", "method": {"name": "r²SCAN+U+rVV10 (U = 2.7 eV on Mo), by Fröhlich's model and Feynman's solution of it, from the band masses, the Born charges and the vibrations at Γ, with the response to a field in r²SCAN+U (U = 2.7 eV on Mo)", "program": "dft", "known_error": "In our tests on six simple semiconductors and halides, the electrons' coupling lay within 20% of the value that follows from measurements in five (listed by Devreese, arXiv:cond-mat/0004497) and was half of it in CuCl (whose measured phonon we took from memory), and holes, edges of d or f bands and compounds of Pb, Bi or Po weren't tested."}, "notes": ["Spin–orbit coupling is left out. Where an edge is made of the levels of Br, other than s levels, it can change that carrier's mass severalfold, and the other values change with the mass.", "Masses are in electron masses, at the polar phonons' energy from each band edge, and α is the Fröhlich coupling. The model leaves out short-range forces, which can trap a carrier whatever its α.", "Here k is in the reciprocal vectors of the cell that is given.", "The remaining notes are on the crystal's structure and ground state.", "A U works against bonds between atoms of Mo or W, and favours moments in their place. There are such bonds in this crystal, whose energy above the hull may therefore be much too high, unless the competing phases have them too.", "In our tests on five chlorides and bromides, the gap in r²SCAN with a U was up to 1.5 eV too narrow."], "caution": "Some of these results are doubtful; see the notes after them.", "structure": {"cell": {"a": 10.009, "c": 14.715}, "sites": [["Cs", "2b", 0, 0, 0], ["Cs", "2c", "1/3", "2/3", 0.25], ["Mo", "12i", 0.1825, 0.5172, 0.678], ["Br", "12i", 0.043, 0.3525, 0.0838], ["Cl", "4f", "1/3", "2/3", 0.5438], ["Cl", "12i", 0.0472, 0.3759, 0.8205]], "relaxed_in": "r²SCAN+U+rVV10 (U = 2.7 eV on Mo)", "starting_structure": "a calculated one from the Materials Project"}, "values": {"electron_frohlich_coupling": null, "electron_polaron_binding_meV": null, "electron_polaron_mass_m_e": null, "hole_frohlich_coupling": null, "hole_polaron_binding_meV": null, "hole_polaron_mass_m_e": null, "mean_longitudinal_polar_phonon_meV": null}, "ground_state": {"method": "r²SCAN+U+rVV10", "program": "dft", "energy_above_hull_meV_per_atom": 269, "magnetic_order": "none"}, "notes_on_the_results": {"notes": ["A polar vibration is so soft that the coupling depends on small errors in the forces. The lowest polar one lies at 9 cm⁻¹, and its kinetic energy is 59% Cs and 26% Br. Adding (2.5 meV)² to the square of each vibration's energy changes the coupling by more than our limit of 8%.", "ε∞ is 3.91 and ε₀ is too large to be sure of, and 1/ε∞ − 1/ε₀, as a mean over directions, is 0.122. The longitudinal polar modes that screen most lie between 1 and 38 meV. One mean stands for them only roughly. Of all this, only ε∞ counts as a value.", "Electrons, at Γ: their bands are flat in some direction, so they have no mass, and the model doesn't apply.", "Holes, at a point near k = (0.61, −0.31, 0.4): the conductivity mass is 10, and α uses ⟨√m⟩² = 6.7. Summed over the polar modes, α is 17.10, and with a mean phonon of 6 meV the length √(ħ/2mω) is 9.5 Å. The polaron is bound by 210 meV, and its mass is 18000. The polaron's binding and mass are unsure, since so strongly coupled a carrier may well trap itself and hop, which a large polaron's model doesn't describe. None of these numbers for the holes counts as a value, since they rest on that soft vibration, and since in r²SCAN+U+rVV10 another valley at Γ, or a flat stretch of the band, lies within 0.05 eV of their edge, and the model leaves that out.", "The lowest vibration at Γ, at 9 cm⁻¹, is too near zero to tell whether the crystal would distort.", "The remaining notes are on the crystal's structure and ground state.", "The crystal's relaxation began in space group P31c with 44 atoms in the primitive cell, and ended within 0.03 Å of the higher symmetry of space group P-31c.", "The lowest calculated mixture of competing phases rests on the fitted energy of Mo, with which that metal's compounds are usually off by 0.1 eV for each of its atoms, and seldom by over 0.3. Alloys and other metal-rich compounds of Mo are left out in r²SCAN+U+rVV10, and one of them might lower the mixture."]}, "run_times": {"this_property": ["r²SCAN+U+rVV10 finite-difference Γ-point phonons with their ground state (44 atoms, 18 k-points): 28 min on 16 vCPUs (Intel Xeon).", "r²SCAN+U DFPT permittivity and Born charges with their ground state (44 atoms, 18 k-points, further k-points of its own for the field's response): 3.1 min on 16 vCPUs (Intel Xeon).", "r²SCAN+U+rVV10 single point with band energies, 5 runs (44 atoms, 48 k-points): from 34 s (bands at 3 k-points) to 8.1 min (bands at 197 k-points) on 16 vCPUs (Intel Xeon), summing to 13 min.", "Together these used 12 vCPU-hours."]}}